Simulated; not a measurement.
{"material": "amorphous Ge₃₂Te₅₀Se₁₃S₅", "nominal_atomic_percent": {"Ge": 32.0, "S": 5.0, "Se": 13.0, "Te": 50.0}, "how_its_cells_were_made": "A learned potential (a NEP) cooled 6 melts of about 100 atoms (starting temperature 1200 K) at 0.7 K/ps, under 0.3 GPa, and another, PET-MAD, annealed them. VASP, in r²SCAN+rVV10 without spin, then relaxed each glass's atoms and volume at 0 K. The melts were cooled under a load, which was chosen to bring six trial glasses near their measured densities. So fast a quench leaves more disorder than a real glass has, and the composition may really crystallise or unmix.", "cell": "Number 2 of 6. One cell's values scatter about the glass's.", "atoms_in_the_cell": {"Ge": 32, "S": 5, "Se": 13, "Te": 50}, "structure": {"method": "A learned potential's quench, last relaxed in r²SCAN+rVV10 by our DFT code.", "cubic_cell_side_angstrom": 14.912, "positions_angstrom": {"Ge": [[2.29, 1.21, 10.77], [7.47, 4.57, 6.03], [7.65, 5.0, 13.25], [4.04, 0.01, 13.36], [3.31, 14.4, 2.72], [3.75, 13.73, 8.3], [2.14, 6.44, 5.87], [10.14, 2.88, 10.74], [12.16, 9.6, 13.23], [9.17, 7.03, 2.32], [11.04, 0.47, 3.79], [0.79, 6.42, 3.81], [13.25, 1.46, 9.43], [11.51, 10.36, 10.9], [8.61, 7.82, 4.76], [12.97, 13.89, 7.02], [7.16, 3.8, 9.65], [8.07, 8.03, 10.85], [5.42, 10.78, 10.56], [8.77, 3.43, 3.37], [14.14, 1.95, 5.39], [11.61, 6.05, 12.05], [2.98, 9.81, 7.62], [11.07, 12.96, 13.02], [12.51, 8.34, 3.94], [7.19, 14.01, 7.74], [14.56, 5.03, 10.94], [10.18, 12.33, 6.09], [1.46, 2.9, 4.66], [3.23, 0.86, 0.65], [4.57, 8.84, 4.58], [1.08, 8.55, 2.65]], "S": [[10.93, 11.17, 14.35], [11.15, 1.02, 10.04], [3.17, 10.34, 5.45], [2.73, 0.84, 8.56], [14.51, 14.65, 5.59]], "Se": [[2.32, 14.02, 11.93], [3.43, 10.72, 11.82], [12.47, 2.39, 3.66], [2.03, 4.19, 6.62], [12.43, 11.62, 6.65], [4.51, 6.8, 5.79], [5.09, 13.55, 6.38], [11.34, 3.71, 12.59], [13.87, 14.1, 9.19], [6.65, 4.45, 3.8], [7.34, 10.26, 11.85], [7.67, 6.84, 6.76], [10.41, 12.47, 10.8]], "Te": [[2.26, 5.45, 10.77], [4.51, 3.09, 1.11], [0.24, 9.14, 0.31], [5.34, 9.17, 8.54], [6.1, 13.36, 13.62], [3.64, 8.73, 2.17], [14.69, 2.29, 11.46], [4.46, 2.34, 12.05], [4.88, 11.67, 0.52], [5.97, 5.56, 11.13], [5.74, 13.44, 10.03], [1.36, 4.31, 2.46], [1.31, 12.8, 2.39], [3.33, 1.08, 4.82], [1.83, 11.98, 8.51], [9.69, 7.54, 13.05], [4.34, 8.64, 13.19], [9.92, 3.81, 5.68], [8.58, 0.86, 3.0], [12.53, 6.68, 9.65], [13.24, 3.2, 7.52], [10.36, 8.7, 9.26], [14.43, 10.11, 4.05], [14.5, 11.36, 12.49], [6.58, 2.5, 14.22], [10.8, 8.75, 5.83], [8.4, 11.57, 7.75], [10.62, 0.09, 6.47], [11.34, 8.33, 1.64], [14.74, 0.2, 2.36], [5.87, 6.24, 14.9], [9.74, 4.67, 1.31], [9.61, 12.02, 3.55], [1.69, 7.64, 13.3], [9.53, 4.79, 9.07], [2.89, 4.43, 13.32], [13.95, 10.57, 9.9], [7.86, 1.69, 11.11], [13.48, 13.93, 13.27], [5.81, 3.26, 7.51], [9.57, 14.9, 13.96], [7.35, 8.33, 0.94], [0.77, 1.48, 0.07], [11.82, 1.25, 14.82], [13.87, 5.88, 13.4], [5.46, 12.94, 2.87], [11.94, 13.21, 2.7], [6.98, 9.87, 4.52], [13.35, 6.02, 4.78], [1.16, 7.9, 7.83]]}}, "density": {"method": "The volume that VASP's r²SCAN+rVV10 gave after the learned potential's quench.", "known_error": "It was about 4% under the measured density in 32 chalcogenide glasses and films.", "g_per_cm3": 4.95}, "thermal_conductivity": {"method": "Calculated by the harmonic theory of Allen and Feldman, in r²SCAN+rVV10 without spin, by our plane-wave PAW DFT code. That relaxed the cell's atoms again at its volume, to 0.003 eV/Å, and found its force constants by perturbation theory, at 300 eV and Γ. They were interpolated to 4×4×4 wavevectors, with the long-ranged forces of the Born charges. A mode's diffusivity sums its couplings to the others by the heat flux, and we gave that sum's delta function a Gaussian's standard deviation of 0.32 meV, which is four spacings of the lower half of the modes. The modes have Bose–Einstein statistics, and the structure is frozen at every temperature. Anharmonicity, the long free paths of sound waves, any electrons' heat and a film's interfaces are left out.", "known_error": "It usually reads low, and it failed its check on changes. For about 35 chalcogenide glasses and films at room temperature, it gave a median of about 0.75 of the measured value, and 0.6 to 1.15 for eight in ten. Most bulk selenides read about 0.7, as did Ge₂Sb₂Te₅, the best-measured film, while one laboratory's films and two Te-rich glasses mostly read high. It followed the changes among bulk Ge–Ga–Se glasses, but among like tellurides it did worse than assuming none. Other temperatures are unchecked, and many such glasses soften or crystallise below 600 K.", "at_300_k_w_per_m_k": 0.122, "along_x_y_and_z_at_300_k_w_per_m_k": [0.13, 0.122, 0.113], "by_temperature_w_per_m_k": {"100 K": 0.114, "150 K": 0.119, "200 K": 0.12, "250 K": 0.121, "300 K": 0.122, "400 K": 0.122, "500 K": 0.122, "600 K": 0.123}}, "dielectric_response": {"method": "Perturbation theory in r²SCAN+rVV10 by our DFT code, on one shifted k-point, with the ions' part from the harmonic modes at Γ. One soft mode can dominate that part in a cell.", "known_error": "These weren't checked against measurements, and defect levels in a quenched cell's gap can inflate them. In 99 chalcogenide cells the electronic constant was a median 6% above that of a method in VASP, and the static one 9%. In this cell, the program warned that the k-points may be too few for this response.", "electronic_dielectric_constant": 12.7, "static_dielectric_constant": 21.3, "mean_born_charges_e": {"Ge": 2.03, "S": -1.92, "Se": -1.53, "Te": -0.71}}, "run_times": ["r²SCAN+rVV10 relaxation, perturbation theory with a field and Allen–Feldman sums in our DFT code (100 atoms): 2,577 s on 16 vCPUs (AMD EPYC)."]}